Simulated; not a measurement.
{"formula": "C", "space_group": "P6_3/mmc", "property": "relaxed structure and ground state", "method": {"name": "BLYP", "program": "dft", "in_general": "The crystal is relaxed with density functional theory in a plane-wave PAW code, using BLYP, a GGA functional, with spin. DFT starts from a learned potential's guess (PET-MAD or PET-OMat) where that lies near the starting structure, and from the starting structure too where the guess goes far. A few collinear magnetic orders are tried wherever a moment survives, and the relaxation keeps the starting symmetry unless such an order lowers it. All this is at 0 K, for perfectly ordered crystals, without zero-point energy, spin–orbit coupling, a Hubbard U or long-range dispersion forces."}, "caution": "Some of these results are doubtful; see the notes after them.", "structure": {"cell": {"a": 2.474, "c": 14.723}, "sites": [["C", "2b", 0, 0, 0.25], ["C", "2c", "1/3", "2/3", 0.25]], "relaxed_in": "BLYP", "starting_structure": "a measured one from the Crystallography Open Database", "before_relaxation": {"space_group": "P6_3/mmc", "cell": {"a": 2.464, "c": 6.711}, "sites": [["C", "2b", 0, 0, 0.25], ["C", "2c", "1/3", "2/3", 0.25]]}}, "values": {"volume_Å3_per_atom": 19.51, "density_g_per_cm3": 1.02, "formation_energy_eV_per_atom": 0.0, "band_gap_eV": 0.0, "magnetic_order": "none"}, "measured": ["The calculation began from the structure of COD 9011577 (Trucano and Chen, Nature, 1975, doi:10.1038/258136a0)."], "notes_on_the_results": {"notes": ["Relaxed C: space group P6_3/mmc, 4 atoms in the primitive cell, 19.51 Å³ per atom, 1.02 g/cm³", "Neighbours: C1 has 3 C at 1.43 Å. C2 has 3 C at 1.43 Å.", "The strongest bonds, judged by their lengths, form layers, and the shortest contact between those is C–C at 7.36 Å.", "DFT ends in this structure both from the starting structure and from a learned potential's guess.", "Formation energy: 0.000 eV per atom, from graphite (space group P6_3/mmc).", "Magnetism: no moments survive from a start with parallel spins.", "Band gap (BLYP): none, or under 0.05 eV, as the valence and conduction bands touch or nearly do. The density of states at the Fermi level, averaged over about 0.1 eV, is under 0.02 per eV per atom."], "on_the_method": {"caveats": ["Its layers, chains or molecules are all but unbound in this functional, so its volume probably depends on where the relaxation stopped."]}}, "run_times": {"this_calculation": ["BLYP single point, 2 runs (4 atoms, spin-polarised): 1 s (243 k-points) and 1 s (324 k-points) on 4 vCPUs (AMD EPYC).", "BLYP relaxation, unconverged, 2 runs (4 atoms, 30 steps): 19 s (1,125 k-points) and 77 s (4,374 k-points) on 4 vCPUs (AMD EPYC).", "BLYP relaxation, 5 runs (4 atoms): from 2 s (128 k-points, 2 steps) to 10 s (900 k-points, 12 steps) on 4 vCPUs (AMD EPYC), summing to 29 s.", "BLYP relaxation (4 atoms, 4,374 k-points, 2 steps): 3 s on 16 vCPUs (AMD EPYC).", "BLYP single point with band energies, 3 runs (4 atoms, 768 k-points): from 1 s (bands at 7 k-points) to 4 s (bands at 670 k-points) on 4 vCPUs (AMD EPYC), summing to 7 s.", "Together these used 9.7 vCPU-minutes."]}}